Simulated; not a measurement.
{"formula": "VO", "space_group": "Pmmn", "property": "the gap and the moments in a hybrid functional", "method": {"name": "a hybrid functional, starting from the crystal as relaxed in r²SCAN+U (U = 1 eV on V)", "program": "dft", "settings": {"hybrid": "r2SCAN0"}, "run_in": "r²SCAN0", "as_run": ["The DFT code calculated the crystal as relaxed in r²SCAN+U, with no atom moved and in its magnetic order, in r²SCAN0, which has 25% exact exchange at every range, with the rest of exchange and correlation from r²SCAN."], "in_general": "Bands and any moments are made self-consistent in the hybrid from the ground state's magnetic order, with atoms held and without spin–orbit coupling. The less a crystal screens, the more exact exchange it needs. In our tests against 125 nonmagnetic solids' measured gaps, HSE06 was mostly nearer where PBE0 gave under 5 eV, which averaged 0.5 too wide. PBE0 was nearer above. Beyond 6.5 eV both fell short. The DFT code gives the levels and the moments, and our own scripts find the band edges among them.", "caveats": ["Real VO has many of both its V and its O sites empty. This is the ideal structure, with none empty."]}, "notes": ["The DFT code calculated the crystal as relaxed in r²SCAN+U, with no atom moved and in its magnetic order, in r²SCAN0, which has 25% exact exchange at every range, with the rest of exchange and correlation from r²SCAN."], "structure": {"origin_choice": 2, "cell": {"a": 3.149, "b": 4.299, "c": 2.958}, "sites": [["V", "2a", 0.25, 0.25, 0.2146], ["O", "2b", 0.25, 0.75, 0.2819]], "relaxed_in": "r²SCAN+U (U = 1 eV on V)", "starting_structure": "a calculated one from the Materials Project"}, "values": {"band_gap_by_r²SCAN0_in_eV": 4.64}, "notes_on_the_results": {"notes": ["Band gap (r²SCAN0): 4.64 eV, indirect. The least direct gap is 5.10 eV. That is in the zone of the magnetic cell, which is twice as large as the crystal's primitive cell and folds its bands. r²SCAN+U's own gap is 2.28 eV, and its least direct gap is 2.69 eV.", "Moments in r²SCAN0: V 2.23 (2.17 before) μB, with a net moment of 0.00 μB per formula unit."]}, "run_times": {"this_calculation": ["r²SCAN0 single point with band energies (8 atoms, 108 k-points, bands at 13 k-points, spin-polarised): 3.8 min on 16 vCPUs (Intel Xeon)."]}}